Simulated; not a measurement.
{"formula": "AuIn3Sn", "space_group": "C2/m", "property": "optical response and colour of a metal", "method": {"name": "r²SCAN", "program": "dft", "known_error": "In our tests on 21 metals, its reflectance near 633 nm missed the measured one by 4 percentage points in the median, but by 19 to 28 in copper, TiN and AuAl₂, and in an earlier test by 38 in VN."}, "notes": ["The spectrum is that of independent particles, without local fields or spin–orbit coupling. The free electrons' damping isn't calculated, but taken as 0.1 eV. The transitions between bands are smeared by 0.1 eV, and their lifetimes, which would smooth peaks and dips, are left out.", "A reflectance is a flat surface's at normal incidence, and the colour is that of its mirror reflection in daylight. They and ε are means over polarisations. The film is free-standing and has that mean ε, and the sunlight is AM1.5G. The sphere is far smaller than the wavelength, and a value for a range is a mean over photon energy.", "r²SCAN puts the filled d bands of Au too high, so any transitions from them begin too low, in a true metal by some tenths of an eV.", "The lowest plasmon is taken as the first energy at which ε₁ rises through zero with an ε₂ under 2, or under 5 if that zero is sharp. The strongest peak of energy loss can lie far higher. Over 8 eV ε₁ often grazes zero, so the plasmon can be many eV wide, and another zero could have counted. Its energy hasn't been tested against measurement.", "The remaining notes are on the crystal's structure and ground state.", "r²SCAN puts grey tin, the reference for Sn, about 0.1 eV per atom too far below white tin, the metal (against the real difference in Mehl et al., arXiv:2010.07168). So a metal's formation energy can be about 0.1 eV too high for each Sn atom, as our fit to measured intermetallics also finds, with a wide scatter. That changes its energy above the hull only where elemental Sn is a competing phase."], "structure": {"cell": {"a": 10.88, "b": 8.909, "c": 6.638, "beta": 127.11}, "sites": [["Au", "4i", 0.2428, 0, 0.358], ["In", "4i", 0.4507, 0, 0.2196], ["In", "8j", 0.2273, 0.303, 0.2488], ["Sn", "4i", 0.0628, 0, 0.8096]], "relaxed_in": "r²SCAN", "starting_structure": "a calculated one from the Alexandria database"}, "values": {"unscreened_plasma_energy_of_free_electrons_eV": 5.53, "least_unscreened_plasma_energy_over_polarisations_eV": 5.19, "polarisation_of_plasmon_and_onset": "in the direction in which the crystal conducts best", "lowest_plasmon_eV": 11.57, "interband_onset_eV": null, "reflectance_percent": {"450 nm": 79, "550 nm": 79, "633 nm": 80, "650 nm": 80}, "permittivity_at_633_nm": {"ε1": -29, "ε2": 26}, "interband_ε2": {"0.5 eV": 88, "0.75 eV": 79, "1 eV": 90, "1.25 eV": 80, "1.5 eV": 46, "2 eV": 25, "3 eV": 9.3, "5 eV": 2.3}, "plasmonic_quality_−ε1/ε2_at_633_nm": 1.1, "colour_CIELAB": {"L*": 91, "a*": 0, "b*": 0, "C*": 1}, "sunlight_absorbed_by_an_opaque_piece_percent": 21, "daylight_through_a_10_nm_film_percent": 14, "width_of_hyperbolic_range_eV": 0.0, "absorption_of_a_small_sphere_in_water_um2_per_um3": {"400 to 700 nm": 8.0, "700 to 1350 nm": 1.8}, "mean_interband_ε2_from_800_to_2500_nm": 77}, "ground_state": {"method": "r²SCAN", "program": "dft", "energy_above_hull_meV_per_atom": 123, "magnetic_order": "none"}, "notes_on_the_results": {"notes": ["The free electrons' plasma energy is 5.53 eV (6.1 at 19° from a, 5.3 along b and 5.2 at 18° from c). The plasmon is given for light polarised in the direction in which the crystal conducts best. With the transitions between bands, the lowest plasmon lies at 11.57 eV, where that polarisation's ε₁ rises through zero and ε₂, with the free electrons' part, is 0.54.", "For light polarised in the direction in which the crystal conducts best, the ε₂ of the transitions between bands is already over 1 at 0.3 eV, the lowest energy that is looked at, so no onset is given. A clear window, in which it stays under 1 just above the plasmon, is looked for only where the plasmon lies under 5 eV.", "At 633 nm, depending on the polarisation, the reflectance runs from 75 to 83%, a contrast of 8 points.", "The absorption of a small sphere of it in water has no strong, clear peak between 0.5 and 5 eV, but rises to 159 μm² per μm³ by 5 eV. The sphere's plasmon needs ε₁ near −3.5 and a small ε₂.", "From 0.75 eV to 1.08 eV, ε₁ is negative for one polarisation and positive for another. But to count as hyperbolic it has to be larger in size than ε₂ in both, and no such range is 0.05 eV wide. Within that stretch it comes nearest at 0.96 eV, where ε is −32 + 115i along a and 4.0 + 96i perpendicular to the ab plane."]}, "run_times": {"this_property": ["r²SCAN single point with independent-particle optics (10 atoms, 252 k-points, 145 bands, k·p interpolation between the k-points): 38 s on 16 vCPUs (AMD EPYC)."]}}